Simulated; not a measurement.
{"formula": "C20H20N2O8", "space_group": "P-1", "property": "refractive index and optical absorption", "method": {"name": "r²SCAN+rVV10 by independent particles, moved to HSE06's gap, without excitons, local fields, phonons or spin–orbit coupling", "program": "dft", "known_error": "In our tests on three crystals of molecules or rare-gas atoms the refractive index was 6 to 9% too high, partly because their relaxed cells are denser than the measured ones."}, "notes": ["Local fields, which are strong in a molecule or a molecular ion, would lower the index most along its bonds, and can halve the birefringence, though they hardly changed a carbonate's.", "The onsets rest on HSE06's gap, which is too narrow in such crystals, and leave out excitons, which lower a real edge and so take back much of that error, or reverse it. In our two tests, that gap lay 0.3 and 0.4 eV above the measured edge of absorption.", "Coordinates of k are in the reciprocal axes of the conventional cell.", "The remaining notes are on the crystal's structure and ground state.", "In a crystal of molecules, the gap in r²SCAN+rVV10 was typically 35 to 45% narrower than by G₀W₀ in our tests."], "values": {"refractive_index_at_long_wavelengths": 1.71, "electronic_permittivity": 2.92, "refractive_index_at_589_nm": 1.74, "refractive_index_at_589_nm_by_polarisation": {"at 40° from b": 1.47, "at 19° from a": 1.78, "at 40° from c": 1.94}, "birefringence_at_long_wavelengths": 0.427, "birefringence_at_589_nm": 0.47, "abbe_number": 28, "onset_of_direct_absorption_at_1_per_μm_eV": 4.83, "onset_above_band_gap_eV": 0.27, "onset_of_direct_absorption_at_10_per_μm_eV": 5.17, "direct_absorption_at_589_nm_per_μm": 0, "efficiency_of_an_ideal_solar_cell_0.5_μm_thick_by_direct_absorption_percent": 0.0}, "structure": {"cell": {"a": 5.791, "b": 8.864, "c": 9.453, "alpha": 82.89, "beta": 73.85, "gamma": 78.42}, "sites": [["C", "2i", -0.0133, 0.0699, 0.4437], ["C", "2i", 0.0509, 0.3599, 0.1631], ["C", "2i", 0.1805, 0.1344, 0.891], ["C", "2i", 0.2321, 0.8136, 0.4939], ["C", "2i", 0.2443, 0.7358, 0.3714], ["C", "2i", 0.2879, 0.268, 0.0857], ["C", "2i", 0.3392, 0.1758, 0.9747], ["C", "2i", 0.3655, 0.3216, 0.5081], ["C", "2i", 0.4319, 0.7828, 0.5547], ["C", "2i", 0.451, 0.6321, 0.3134], ["H", "2i", -0.03, 0.0323, 0.3418], ["H", "2i", 0.0999, 0.7364, -0.0128], ["H", "2i", 0.0964, 0.7577, 0.3183], ["H", "2i", 0.1516, 0.1211, 0.4176], ["H", "2i", 0.1945, 0.4711, 0.6733], ["H", "2i", 0.2076, 0.3538, 0.4637], ["H", "2i", 0.4268, 0.8407, 0.6502], ["H", "2i", 0.4395, 0.2808, 0.1273], ["H", "2i", 0.4716, 0.8778, 0.066], ["H", "2i", 0.4722, 0.5663, 0.2203], ["O", "2i", 0.055, 0.8114, 0.0728], ["O", "2i", 0.0591, 0.4325, 0.268], ["O", "2i", 0.1433, 0.6366, 0.8749], ["O", "2i", 0.2741, 0.0521, 0.7877], ["N", "2i", 0.3596, 0.3931, 0.6262]], "relaxed_in": "r²SCAN+rVV10", "starting_structure": "a measured one from the Crystallography Open Database"}, "ground_state": {"method": "r²SCAN+rVV10", "program": "dft", "energy_above_hull_meV_per_atom": 203, "magnetic_order": "none"}, "notes_on_the_results": {"notes": ["Every transition is moved up by 1.29 eV, which makes the least direct gap 4.66 eV, as in HSE06. The band gap in HSE06 is 4.57 eV, and without phonons nothing is absorbed between the two.", "The transition across r²SCAN+rVV10's least direct gap, at the zone-boundary point k = (0.5, 0, 0), is weak: its Kane energy 2|p|²/m is 0.01 eV, as a mean over polarisations. That is summed over the 2 transitions within about 0.03 eV of the lowest. The first transition at that point whose mean Kane energy is 1 eV or more lies 0.71 eV higher.", "Some polarisation reaches 1 per μm at 4.69 eV, and at 5.16 eV all of them do, a spread of 0.47 eV. The first polarisation lies at 22° from c and the last at 39° from b, 86° apart. In between, the strongest absorption falls back to 1.8 per μm, at 4.80 eV.", "Up to 12 eV, the mean ε₂, smoothed by 0.1 eV, has peaks of 4.0 at 5.6 eV, 3.1 at 6.4 eV, 1.5 at 8.6 eV and 1.5 at 9.0 eV.", "The remaining notes are on the crystal's structure and ground state.", "Its volume ends 7% smaller and its cell's b ends 6% shorter than in the measured structure from which it began. The calculation leaves out thermal and zero-point expansion."]}, "run_times": {"this_property": ["HSE06 single point with band energies (50 atoms, 16 k-points, bands at 5 k-points): 32 s on 16 vCPUs (AMD EPYC).", "r²SCAN+rVV10 single point with independent-particle optics (50 atoms, 40 k-points, 194 bands, k·p interpolation between the k-points): 26 s on 16 vCPUs (AMD EPYC).", "r²SCAN+rVV10 single point with independent-particle optics (50 atoms, 40 k-points, 1 k-point for the optics, 69 empty bands): 19 s on 16 vCPUs (AMD EPYC).", "Together these used 21 vCPU-minutes."]}}